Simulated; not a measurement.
{"formula": "Ba2BiSbO6", "space_group": "R-3", "property": "point defect", "of": {"defect": "Ba on Bi's site"}, "method": {"name": "r²SCAN supercell at one k-point, searched from several starting structures in PBEsol, corrected for its size, and set against HSE06's band edges", "program": "VASP 6.6.1, with our DFT code for the band edges and the permittivity, and pydefect 0.10.1 for the correction"}, "notes": ["Charges from +1 to −1 were calculated, in a supercell of 60 atoms whose images lie 10.4 Å apart. There, at one mean-value k-point, away from Γ, VASP relaxed eight defect structures with PBEsol, and then, with r²SCAN, the best at each charge that the defect held. A relaxation stops, often at its first step in the second functional, once it is predicted to gain under 4 meV more in the first or 8 meV in the second, and that gain is counted. One that runs out of steps may have up to 50 meV left. The size correction (after Kumagai and Oba) uses a static permittivity of 29 to 35 by axis.", "The band edges are HSE06's, by our DFT code, 2.9 eV apart. Aligned by the mean electrostatic potential, HSE06's valence-band top lies 0.41 eV below r²SCAN's, and its conduction-band bottom 0.14 eV above r²SCAN's, whose gap is 2.31 eV with the supercell's settings. These values leave out spin–orbit coupling, which narrows the ground state's gap by 0.27 eV. Unless it is said below, a deep level stays put while those edges move, so its depth changes by that edge's shift.", "Only the nearest neighbours are listed, so longer bonds may be left out.", "The remaining notes are on the crystal's structure and ground state.", "With spin–orbit coupling a gap in r²SCAN is usually too narrow, so it needn't be nearer the real one than the gap without."], "caution": "Some of these results are doubtful; see the notes after them.", "values": {"stable_charges": null, "transition_levels": null}, "structure": {"cell": {"a": 6.08, "c": 14.73}, "sites": [["Ba", "6c", 0, 0, 0.251], ["Bi", "3a", 0, 0, 0], ["Sb", "3b", 0, 0, 0.5], ["O", "18f", 0.027, 0.4679, 0.2448]], "relaxed_in": "r²SCAN", "starting_structure": "a measured one from the Crystallography Open Database"}, "ground_state": {"method": "r²SCAN", "program": "our DFT code", "energy_above_hull_meV_per_atom": 0, "magnetic_order": "none"}, "notes_on_the_results": {"notes": ["The defect's levels aren't settled, since at a charge of +1 the whole cell rearranged. Started from the same rearrangement, the perfect supercell gains nothing that matters in PBEsol, so the rearrangement is the defect's own, and reaches too far for this cell.", "The study goes on without counting those runs of the defect, so none of the numbers below is settled. That leaves no calculated state at a charge of +1, though one there may be stable. It may lie far lower, so any formation energy below may be far too high, and any charge beyond those that were calculated is a guess. As the Fermi level rises through the gap, the defect's charge goes from 0 to −1. (0/−1) is shallow: no deeper state of its hole was found, and a hydrogen-like model with a calculated band mass of 0.77 free-electron masses binds it by roughly 0.011 eV.", "At a charge of −1, it has 6 O at 2.48 Å, where Bi had 6 O at 2.32 Å.", "Formation energy, not settled: 0.11 eV with the Fermi level in mid-gap (1.53 eV at the valence-band top and −1.33 eV at the conduction-band bottom), under the conditions of growth that favour the defect most, with chemical potentials, counted from the elements at 0 K, of −4.64 eV for Ba and −2.05 eV for Bi, in equilibrium with O₂ gas at 1000 K and 1 bar, solid Ba₃Bi₂O₇ (structure by analogy) and solid Ba₅Sb₂O₁₀ (structure by analogy). Under the conditions that favour it least, it costs 1.81 eV more. Where the energy is below zero, the defect would form until it had moved the Fermi level.", "At a charge of +1 at least one starting structure didn't settle, or rearranged the whole cell, and is left out.", "These further numbers aren't settled. A state at a charge of +1 isn't counted, since the whole cell rearranged. If it is counted, then by r²SCAN's own states, at +1 and −1, (+1/−1) lies 0.44 eV above the valence-band top.", "The remaining notes are on the crystal's structure and ground state.", "Without spin–orbit coupling, a wide gap in r²SCAN of an oxide of Bi is typically within about 10% of the measured edge of absorption."], "on_the_method": {"known_error": "This sort of defect wasn't checked systematically, but donors' levels deeper than 0.1 eV were 0.4 eV from measured ones on average, and anion vacancies' 0.6 eV; formation energies were 0.5 eV off for Schottky and Frenkel pairs, nearly all in halides, and a like calculation of neutral oxygen vacancies was 0.8 eV off."}}, "run_times": {"this_property": ["Our DFT code, r²SCAN single point (10 atoms, 4×4×4 k-mesh): 6 s on 4 vCPUs (AMD EPYC).", "Our DFT code, HSE06 single point with band energies (10 atoms, 4×4×4 k-mesh, bands at 2 k-points): 34 s on 16 vCPUs (AMD EPYC).", "Our DFT code, r²SCAN single point with band energies (10 atoms, 5×5×5 k-mesh, bands at 4 k-points): 9 s on 4 vCPUs (AMD EPYC).", "Our DFT code, r²SCAN DFPT Γ-point phonons, permittivity and Born charges with their ground state (10 atoms, 4×4×4 k-mesh, further k-points of its own for the field's response): 26 s on 16 vCPUs (AMD EPYC).", "pydefect, finite-size charge corrections, 9 runs: 2 s each on 4 vCPUs (AMD EPYC), summing to 18 s.", "Its runs, timed or not, include those on the perfect crystal, and any on an element, but not those behind its hull of competing phases."]}}